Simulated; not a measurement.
{"material": "amorphous W₇₂Y₁₅N₁₃", "family": "amorphous metals", "design": {"base": "W", "second": "N", "second_percent": 13, "third": "Y", "third_percent": 15, "fourth": null, "fourth_percent": 0}, "nominal_atomic_percent": {"N": 13.0, "W": 72.0, "Y": 15.0}, "method": "The learned potential PET-MAD-S 1.6 cooled 6 melts of about 100 atoms (starting temperature 4500 K) at 99 K/ps, with its pressure corrected to DFT's, to 45% of their starting temperature, and then to 300 K in a few ps. r²SCAN then relaxed each glass's atoms and volume at 0 K. Where there is nitrogen, springs keep its atoms from pairing while a cell is hot, so a real melt might lose that nitrogen as gas. So fast a quench leaves more disorder than a real glass has, and the composition may really crystallise or unmix. VASP then calculated the cells in r²SCAN at one k-point, without spin. A cell counts as relaxed if no force is over 0.15 eV/Å. A learned potential proposes how the ions follow a strain, and directions in which it slides are pinned. That can leave one cell's modulus a fifth too high. The moduli are Voigt's averages, an upper bound. Neighbours are counted within the mean of their solid-angle shells (but within 0.4 Å of the sum of their covalent radii for a pair with N), and their means are over the atoms. The mean bond length averages each kind of bond's median. In the list of neighbours alone, the pairs of Y with any metal are instead counted up to the first minimum in each pair's radial distribution function, pooled over our metallic glasses: 4.20 Å for W–Y and 4.48 Å for Y–Y. Those minima are broad, and cutoffs that were 0.1 Å shorter would lower the count around Y by 3%. The longest of those pairs needn't touch. Of the pairs that lie beyond the solid-angle shells, 37% are of two metal atoms that are bonded to the same N atom, and so are second neighbours, as in a nitride. The solid-angle shells leave out a large atom's furthest neighbours, so the mean coordination number is under this list's average of 12.3, and the mean bond length is shorter than it would be over this list's pairs. Counts up to those minima weren't in the check against measurements. The formation energy is from the elements' crystals and molecules, whose runs had their own cutoff and k-meshes, with no correction.", "check_against_measurements": {"summary": "Against measurements on amorphous metals, this method's mean error, and its root-mean-square error in a change, were: density 3% high and 9% (31 cases); Young's modulus 9% low and 17% (58 cases, and 2 with no value). Over amorphous materials of all sorts, they were 1% high and 2% for 50 bond lengths, and 1% high and 13% for 53 coordination numbers. No formation energy or thermal conductivity was compared. Magnetisations were compared almost only for alloys rich in Fe, Co and Ni. The spins start parallel, so a dilute alloy can keep a moment here and really be no ferromagnet, as Co₄₅Y₅₅ did, with 0.12 T.", "properties": {"density": {"bar": "missed, with an error in a change of 9%, against a bar of 5.5% and 80% for predicting no change", "least_change_taken_as_resolved": "10%"}, "Young's modulus": {"bar": "missed, with an error in a change of 17% (20% among films), against a bar of 11% and 81% for predicting no change", "least_change_taken_as_resolved": "22%"}}}, "caution": "Some of these results are doubtful; see the notes after them.", "density_g_per_cm3": {"mean": 14.211, "standard_error": 0.051, "cells": 6}, "youngs_modulus_gpa": null, "mean_coordination": {"mean": 11.43, "standard_error": 0.057, "cells": 6}, "mean_bond_length_angstrom": {"mean": 2.893, "standard_error": 0.006, "cells": 6}, "formation_energy_ev_per_atom": {"mean": 0.125, "standard_error": 0.011, "cells": 6}, "reuss_lower_bound_on_youngs_modulus_gpa": null, "neighbours": {"N": {"W": {"number": 2.795, "median_distance_angstrom": 2.103}, "Y": {"number": 2.615, "median_distance_angstrom": 2.421}}, "W": {"N": {"number": 0.505, "median_distance_angstrom": 2.103}, "W": {"number": 9.995, "median_distance_angstrom": 2.858}, "Y": {"number": 2.13, "median_distance_angstrom": 3.33}}, "Y": {"N": {"number": 2.267, "median_distance_angstrom": 2.421}, "W": {"number": 10.222, "median_distance_angstrom": 3.33}, "Y": {"number": 4.444, "median_distance_angstrom": 3.604}}}, "notes_on_the_results": {"known_limit": "A later test found that the cells of amorphous W₇₂Y₁₅N₁₃ have partly unmixed. On average, W is 88% of the atoms in a cell's richer half and 54% in the other, where a random mix would give about 80% and 64%. The means over the cells may therefore depend on their size, and needn't be a uniform film's.", "why_null": "Values of youngs_modulus_gpa and reuss_lower_bound_on_youngs_modulus_gpa that aren't known to be sound are left out."}, "run_times": ["melt and quench on the learned potential PET-MAD-S 1.6 (with VASP's single points, to correct its pressure), 6 runs (100 atoms): 6,718 to 6,948 s each on 4 vCPUs (AMD EPYC).", "r²SCAN relaxation in VASP, 6 runs (100 atoms): 3,432 to 6,046 s each on 16 vCPUs (AMD EPYC, Intel Xeon).", "r²SCAN elastic constants in VASP, 6 runs (100 atoms): 2,117 to 4,790 s each on 16 vCPUs (AMD EPYC, Intel Xeon)."]}